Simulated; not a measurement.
{"formula": "La2Ni5Cu5", "space_group": "Pmmm", "property": "optical response and colour of a metal", "method": {"name": "r²SCAN", "program": "dft", "known_error": "In our tests on 21 metals, its reflectance near 633 nm missed the measured one by 4 percentage points in the median, but by 19 to 28 in copper, TiN and AuAl₂, and in an earlier test by 38 in VN."}, "notes": ["The spectrum is that of independent particles, without local fields or spin–orbit coupling. The free electrons' damping isn't calculated, but taken as 0.1 eV. The transitions between bands are smeared by 0.1 eV, and their lifetimes, which would smooth peaks and dips, are left out.", "A reflectance is a flat surface's at normal incidence, and the colour is that of its mirror reflection in daylight. They and ε are means over polarisations. The film is free-standing and has that mean ε, and the sunlight is AM1.5G. The sphere is far smaller than the wavelength, and a value for a range is a mean over photon energy.", "r²SCAN puts the filled d bands of Cu too high, so any transitions from them begin too low, in a true metal by some tenths of an eV. r²SCAN misplaces the f levels of La, so the transitions from or to them are unreliable.", "The lowest plasmon is taken as the first energy at which ε₁ rises through zero with an ε₂ under 2, or under 5 if that zero is sharp. The strongest peak of energy loss can lie far higher. Over 8 eV ε₁ often grazes zero, so the plasmon can be many eV wide, and another zero could have counted. Its energy hasn't been tested against measurement."], "structure": {"cell": {"a": 4.036, "b": 5.004, "c": 8.638}, "sites": [["La", "1a", 0, 0, 0], ["La", "1g", 0, 0.5, 0.5], ["Ni", "1d", 0.5, 0, 0.5], ["Ni", "2q", 0, 0, 0.3395], ["Ni", "2r", 0, 0.5, 0.165], ["Cu", "1f", 0.5, 0.5, 0], ["Cu", "4v", 0.5, 0.2491, 0.2515]], "relaxed_in": "r²SCAN", "starting_structure": "a calculated one from the Open Quantum Materials Database"}, "values": {"unscreened_plasma_energy_of_free_electrons_eV": 3.72, "least_unscreened_plasma_energy_over_polarisations_eV": 3.43, "polarisation_of_plasmon_and_onset": "along a", "lowest_plasmon_eV": 11.07, "interband_onset_eV": null, "reflectance_percent": {"450 nm": 57, "550 nm": 61, "633 nm": 63, "650 nm": 64}, "permittivity_at_633_nm": {"ε1": -7.9, "ε2": 20}, "interband_ε2": {"0.5 eV": 55, "0.75 eV": 71, "1 eV": 50, "1.25 eV": 42, "1.5 eV": 31, "2 eV": 20, "3 eV": 9.9, "5 eV": 6.9}, "plasmonic_quality_−ε1/ε2_at_633_nm": 0.39, "colour_CIELAB": {"L*": 82, "a*": -1, "b*": 4, "C*": 4}, "sunlight_absorbed_by_an_opaque_piece_percent": 35, "daylight_through_a_10_nm_film_percent": 23, "width_of_hyperbolic_range_eV": 0.0, "absorption_of_a_small_sphere_in_water_um2_per_um3": {"400 to 700 nm": 18, "700 to 1350 nm": 3.8}, "mean_interband_ε2_from_800_to_2500_nm": 51}, "ground_state": {"method": "r²SCAN", "program": "dft", "energy_above_hull_meV_per_atom": 0, "magnetic_order": "none"}, "notes_on_the_results": {"notes": ["The free electrons' plasma energy is 3.72 eV (4.1 along a, 3.6 along b and 3.4 along c). The plasmon is given for light polarised along a, where the crystal conducts best. That polarisation's ε₁ first rises through zero at 0.48 eV, but with an ε₂ of 73 that is too damped to count as a plasmon. The lowest zero that is sharp, or has little loss, is the plasmon at 11.07 eV.", "Up to 8 eV, the mean ε₂ of the transitions between bands has a local peak of 73 at 0.7 eV. For light polarised along a, the ε₂ of the transitions between bands is already over 1 at 0.3 eV, the lowest energy that is looked at, so no onset is given. A clear window, in which it stays under 1 just above the plasmon, is looked for only where the plasmon lies under 5 eV.", "At 633 nm, depending on the polarisation, it reflects 63% along a, 61% along b and 65% along c, a contrast of 4 points.", "The absorption of a small sphere of it in water has no strong, clear peak between 0.5 and 5 eV, but rises to 79 μm² per μm³ by 5 eV. The sphere's plasmon needs ε₁ near −3.5 and a small ε₂.", "From 7.43 eV to 8 eV, the highest that is looked at, ε₁ is negative for one polarisation and positive for another, and that is the widest of several such stretches. But to count as hyperbolic it has to be larger in size than ε₂ in both, and no such range is 0.05 eV wide. Within that stretch it comes nearest at 7.96 eV, where ε is 0.39 + 2.6i along a, −1.4 + 2.5i along b and −1.1 + 2.6i along c."]}, "run_times": {"this_property": ["r²SCAN single point with independent-particle optics (12 atoms, 336 k-points, 168-point k-mesh for the optics, 209 bands, k·p interpolation between the k-points): 4.2 min on 4 vCPUs (AMD EPYC)."]}}